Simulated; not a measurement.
{"formula": "Sc6Co5Pt", "space_group": "Cmmm", "property": "electric field gradients and quadrupole couplings", "method": {"name": "r²SCAN", "program": "dft", "known_error": "These runs use the DFT code's usual PAW data, as the ground state did."}, "notes": ["The gradients are for atoms at rest. Vzz is the tensor's principal value of largest size. A coupling is the size of eQVzz/h, for the isotope's tabulated quadrupole moment Q (Stone, IAEA, INDC(NDS)-0833, 2021). A site's number counts its element's sites in the structure's order.", "Spin–orbit coupling is left out, which can move the gradients at and beside Pt. In our tests it moved some heavy elements' by next to nothing, and Bi's in Bi₂Se₃ by over half.", "We haven't compared a gradient at Pt with measurement, so the known error doesn't cover it.", "The gradients are those of the magnetic state, whose order, uneven filling of the orbitals or slight distortion can give a site a gradient or an asymmetry that the structure's symmetry forbids. Where it makes a site's atoms differ, the largest is given. An NQR line leaves out the hyperfine field of that order, which would split it.", "The remaining notes are on the crystal's structure and ground state.", "r²SCAN can give a metal moments that are too large, or that the real one lacks, and can choose the wrong order."], "caution": "Some of these results are doubtful; see the notes after them.", "structure": {"cell": {"a": 4.487, "b": 13.446, "c": 6.342}, "sites": [["Sc", "4k", 0, 0, 0.2425], ["Sc", "8n", 0, 0.3301, 0.2468], ["Co", "2b", 0.5, 0, 0], ["Co", "4i", 0, 0.1655, 0], ["Co", "4j", 0, 0.1667, 0.5], ["Pt", "2c", 0.5, 0, 0.5]], "relaxed_in": "r²SCAN", "starting_structure": "a calculated one from the Alexandria database"}, "values": {"sites": {"Sc1": {"Vzz_1e21_V_per_m2": -0.46, "asymmetry": 0.92, "isotope": "45Sc", "quadrupole_coupling_size_MHz": 2.43, "highest_NQR_line_MHz": 0.472}, "Sc2": {"Vzz_1e21_V_per_m2": -0.5, "asymmetry": 0.25, "isotope": "45Sc", "quadrupole_coupling_size_MHz": 2.64, "highest_NQR_line_MHz": 0.562}, "Co1": {"Vzz_1e21_V_per_m2": 2.51, "asymmetry": 0.22, "isotope": "59Co", "quadrupole_coupling_size_MHz": 25.5, "highest_NQR_line_MHz": 5.44}, "Co2": {"Vzz_1e21_V_per_m2": 0.41, "asymmetry": 0.53, "isotope": "59Co", "quadrupole_coupling_size_MHz": 4.19, "highest_NQR_line_MHz": 0.871}, "Co3": {"Vzz_1e21_V_per_m2": -1.05, "asymmetry": 0.42, "isotope": "59Co", "quadrupole_coupling_size_MHz": 10.6, "highest_NQR_line_MHz": 2.24}, "Pt": {"Vzz_1e21_V_per_m2": 1.71, "asymmetry": 0.98}}}, "ground_state": {"method": "r²SCAN", "program": "dft", "energy_above_hull_meV_per_atom": 0, "magnetic_order": "ferromagnetic"}, "notes_on_the_results": {"notes": ["At Pt, a coarser mesh of k-points changes the gradient by 18%.", "By Löwdin's projections in the DFT code, Pt's d orbitals hold 8.99 electrons, and dxy + dx²−y² − (dxz + dyz)/2 − dz² is +0.01, with z along the axis of Vzz. These counts move charge from anions to cations, so they compare only between sites with like neighbours, and to about 0.03 electron. A positive imbalance makes Vzz more positive, but uneven p orbitals, which aren't counted, often outweigh it.", "The gradient at Pt is what is left of large parts that cancel.", "At Sc1, Sc2, Co1, Co2 and Co3, a coarser mesh of k-points may change the gradient by up to a quarter, or by 0.04 × 10²¹ V/m² where it is small.", "Where the asymmetry is near 1, Vzz's sign and axis say little."]}, "run_times": {"this_property": ["r²SCAN single point with electric field gradients (12 atoms, 960 k-points, spin-polarised): 88 s on 16 vCPUs (Intel Xeon).", "r²SCAN single point with electric field gradients on a coarser k-mesh as a check (12 atoms, 480 k-points, spin-polarised): 6.5 min on 4 vCPUs (Intel Xeon).", "r²SCAN single point (12 atoms, 480 k-points, spin-polarised): 67 s on 16 vCPUs (AMD EPYC).", "Together these used 67 vCPU-minutes."]}}